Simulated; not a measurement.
{"formula": "Ba5InSi2", "space_group": "I4/mcm", "property": "plasma frequency and Fermi velocity", "method": {"name": "r²SCAN", "program": "The DFT code and BoltzTraP2 26.3.1", "known_error": "In our tests on 28 metals, its plasma frequencies missed the measured ones by 13% in the median and were mostly too high, most of all in the magnets Fe and FeSn, at 1.7 and 2.6 times the measured."}, "notes": ["BoltzTraP2 interpolated the bands from 89 irreducible k-points. The sums over the Fermi surface are at 300 K, without spin–orbit coupling. The plasma frequency is Drude's, unscreened. All electrons are taken to have one mean free path λ, which isn't calculated. Correlations that make electrons heavier are left out.", "These are the figures of the magnetic order that is given, and can change much with that order."], "caution": "The crystal's structure or ground state is in some doubt; see the notes after the results.", "structure": {"cell": {"a": 8.652, "c": 17.428}, "sites": [["Ba", "4c", 0, 0, 0], ["Ba", "16l", 0.1774, 0.6774, 0.1348], ["In", "4a", 0, 0, 0.25], ["Si", "8h", 0.3994, 0.8994, 0]], "relaxed_in": "r²SCAN", "starting_structure": "a calculated one from the Alexandria database"}, "values": {"plasma_frequency_eV": 1.39, "rms_fermi_velocity_1e5_m_per_s": 2.44, "resistivity_times_mean_free_path_1e-16_ohm_m2": 71.4, "lowest_plasma_frequency_eV": 0.92, "highest_plasma_frequency_eV": 1.58, "resistivity_times_mean_free_path_along_best_axis_1e-16_ohm_m2": 59.2, "resistivity_times_mean_free_path_along_worst_axis_1e-16_ohm_m2": 122, "spin_polarisation_of_current_percent": 0}, "ground_state": {"method": "r²SCAN", "program": "dft", "energy_above_hull_meV_per_atom": 4, "magnetic_order": "ferromagnetic"}, "notes_on_the_results": {"notes": ["The plasma frequency is 1.58 eV in the ab plane and 0.92 along c, with a root mean square of 1.39.", "The resistivity times λ is 59.2 × 10⁻¹⁶ Ω m² in the ab plane and 122 along c, with a harmonic mean of 71.4.", "The mean plasma frequency is 0.98 eV for the majority spin and 0.98 eV for the minority spin, which add in squares. In these sums the two spins have 0.09 and 0.42 states per eV and atom, with root-mean-square velocities of 4.20 and 1.90 × 10⁵ m/s. With one relaxation time, the current's spin polarisation is 0%.", "The remaining notes are on the crystal's structure and ground state.", "DFT often gives a metal weak moments that the real one lacks, so this one's may not be real."]}, "run_times": {"this_property": ["r²SCAN single point with band energies, 5 runs (16 atoms, 128 k-points, spin-polarised): from 24 s (bands at 20 k-points) to 2.1 min (bands at 320 k-points) on 16 vCPUs (AMD EPYC), summing to 5.8 min.", "BoltzTraP2, band interpolation and Boltzmann transport, 3 runs (16 atoms): from 3 s (15 bands, 20 irreducible k-points) to 4 s (16 bands, 89 irreducible k-points) on 4 vCPUs (AMD EPYC), summing to 10 s.", "Together these used 94 vCPU-minutes."]}}